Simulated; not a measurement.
{"formula": "Sc4CuAl3", "space_group": "P4/mmm", "property": "orbital make-up of the electronic states", "method": {"name": "r²SCAN, with Löwdin's projections of the states", "program": "our DFT code", "known_error": "In our tests on 61 crystals, our DFT code and VASP agreed within 0.05 eV on a centre and 1 point on a share nine times in ten, but another choice of orbitals often changes a share by 10 to 60% of itself, and typically moves a centre by 0.1 eV, or by 0.3 for an early metal's d and 0.7 for a metal's p."}, "notes": ["Our DFT code projects the states on free atoms' orbitals, made orthogonal by Löwdin's method, and our own script averages over energy, so counts and shares are approximate.", "A shell's centre is the mean energy of the middle 80% of its filled states, over all its element's atoms, and its marks are the means around their 10% and 90% points. Its count includes its share of the bonds, so a formally empty shell has one too.", "Energies are from the Fermi level, and states are counted down to −12 eV, or −17 for Sc 3d and Al 3p. A shell may have gaps between its marks, so its centre is a mean and needn't be a level. Weight in a distant band can pull a mark far out, and the centre too.", "Densities of states are of both spins, and are converged to about 5%, except beside narrow peaks and in dips. Those at the Fermi level are averaged over about 0.1 eV, so beside a steep edge they take in its tail.", "The rest of the states lies in shells that aren't named, such as most elements' outer s, or in no orbital, as between the atoms. Most metals' empty p shells aren't projected on, so their neighbours' counts and shares take in part of that weight.", "The d shell of Sc is wide enough to take in part of the neighbours' states, so its weight in the filled states and at the Fermi level can be too high."], "structure": {"cell": {"a": 3.204, "c": 14.625}, "sites": [["Sc", "2g", 0, 0, 0.1111], ["Sc", "2g", 0, 0, 0.3702], ["Cu", "1c", 0.5, 0.5, 0], ["Al", "1d", 0.5, 0.5, 0.5], ["Al", "2h", 0.5, 0.5, 0.24]], "relaxed_in": "r²SCAN", "starting_structure": "a calculated one from the Alexandria database"}, "values": {"filled_shells": {"Sc 3d": {"electrons_per_atom": 1.9, "centre_eV": -1.77, "lower_mark_eV": -4.5, "upper_mark_eV": -0.2}, "Cu 3d": {"electrons_per_atom": 9.7, "centre_eV": -3.33, "lower_mark_eV": -3.8, "upper_mark_eV": -2.7}, "Al 3p": {"electrons_per_atom": 2.5, "centre_eV": -2.5, "lower_mark_eV": -5.7, "upper_mark_eV": -0.7}}, "states_at_the_fermi_level_per_eV_per_atom": 0.58, "mean_states_per_eV_per_atom_in_ranges_from_the_fermi_level": {"−1.5 to 0 eV": 0.57, "−0.3 to 0 eV": 0.57, "0 to 0.3 eV": 0.54, "0 to 1.5 eV": 0.88}, "shares_at_the_fermi_level_percent": {"Sc 3d": 72, "Al 3p": 13, "Cu 3d": 4, "the rest": 11}, "states_at_the_fermi_level_per_eV_per_atom_of_its_element": {"Sc 3d": 0.84, "Cu 3d": 0.19, "Al 3p": 0.21}}, "ground_state": {"method": "r²SCAN", "program": "our DFT code", "energy_above_hull_meV_per_atom": 27, "magnetic_order": "none"}, "notes_on_the_results": {"notes": ["Within 1.5 eV of the Fermi level the density of states, per eV and atom and averaged over about 0.1 eV, is highest (1.21) at +0.70 eV. Within 1.5 eV of the Fermi level it is lowest (0.50) at −0.70 eV."]}, "run_times": {"this_property": ["Our DFT code, r²SCAN single point with density of states (8 atoms, 363 k-points, 2,000-point k-mesh for the density of states): 9 s on 16 vCPUs (AMD EPYC)."]}}